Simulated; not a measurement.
{"formula": "Nd3CoGaS7", "space_group": "P6_3", "property": "magnetic ground state among collinear orders", "method": {"name": "r²SCAN", "program": "our DFT code", "known_error": "On insulators without a U in our tests, it told rightly whether a magnet has a net moment or is an antiferromagnet in 124 of 135, missed measured ordered moments by 0.4 μB on average, and gave an order to 9 of 22 that really have none. Its competing phases and elements may have used one too. Put on one zero, their energies agreed within 0.13 meV per atom in nine of ten, but about one magnetic run in fifty ended in another state."}, "notes": ["The moments are spins alone, and a site's is that within a sphere whose radius is about 0.4 of its atom's shortest bond.", "A label such as S2 counts that element's sites, in the structure's order.", "Nd is calculated as trivalent, with its 4f electrons held in the core, so their moment and levels are left out. Its PAW file is pslibrary's, regenerated with an added f projector that was set by agreement with VASP."], "caution": "Some of these results are doubtful; see the notes after them.", "structure": {"cell": {"a": 9.908, "c": 6.2}, "sites": [["Nd", "6c", 0.1545, 0.3762, 0], ["Co", "2a", 0, 0, 0.1854], ["Ga", "2b", "1/3", "2/3", 0.5765], ["S", "2b", "1/3", "2/3", 0.2148], ["S", "6c", 0.0972, 0.2301, 0.4192], ["S", "6c", 0.0922, 0.5697, 0.7244]], "relaxed_in": "r²SCAN", "starting_structure": "a calculated one from the Materials Project"}, "values": {"magnetic_order_without_4f_moments": "antiferromagnetic", "kind_of_order_is_decided_in_this_method": false, "net_moment_without_4f_moments_μB_per_formula_unit": 0.0, "site_moments_without_4f_moments_μB": {"Co": [2.45, -2.45], "S2": [0.11, -0.11]}, "list_of_orders": [{"order": "the ground state's order (spins opposed in none of the Co–Co pairs at 3.10 Å and 2/3 at 9.91 Å)", "energy_meV_per_magnetic_atom": -1.0}, {"order": "parallel spins", "energy_meV_per_magnetic_atom": 0}, {"order": "spins opposed in half of the Co–Co pairs at 3.10 Å and none at 9.91 Å", "energy_meV_per_magnetic_atom": 0.5}, {"order": "spins opposed in all of the Co–Co pairs at 3.10 Å and none at 9.91 Å", "energy_meV_per_magnetic_atom": 2.8}]}, "ground_state": {"method": "r²SCAN", "program": "our DFT code", "energy_above_hull_meV_per_atom": 11}, "notes_on_the_results": {"notes": ["By their coarse meshes of k-points, the list's energies can be several meV off.", "The magnetic order is undecided, since the orders that were compared may have ended in different structures or states. The values are for the one that ends lowest. Spins are parallel out to 9.30 Å, and opposed in 2/3 of the Co–Co pairs at 9.91 Å and in 2/3 at 10.38 Å. The spins form alternating (100) layers, 8.6 Å apart.", "This is the lowest state found from 16 collinear starts. The list's distances and energies, per Co, are from rougher runs with fewer k-points, on one structure close to the final one. With the two compared states relaxed and with the full k-points, this state lies 1.2 meV per Co below parallel spins.", "Parallel spins gain 222 meV per Co over the state to which they first led, and 11.2 over their best final run, when they are relaxed from this order's own structure. The comparison of the orders is with that state.", "In its magnetic order, a distortion shifts atoms by up to 0.02 Å, which is averaged out in the structure that is given.", "Without a U, the gap in r²SCAN of a compound with moments on an open d shell can be several times too narrow."]}}